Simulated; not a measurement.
{"formula": "RuOF2", "space_group": "Pca2_1", "property": "relaxed structure and formation energy", "method": {"name": "r²SCAN+rVV10", "program": "dft", "known_error": "On layered crystals in our tests, it missed measured formation enthalpies by 0.08 eV per atom and volumes by 1.9% on average; but in 131 F-rich crystals, r²SCAN+rVV10, mostly without a U, made every volume smaller than the measured one, by 6% on average. Its competing phases and elements may have used any of our builds. Put on one zero, their energies agreed within 0.13 meV per atom in nine of ten, but about one magnetic run in fifty ended in another state."}, "notes": ["A learned potential took the relaxation's first steps, and DFT finished it. No distortion of lower symmetry was looked for, except any that an order of spins or orbitals brings, so the crystal may be unstable against one.", "The hull is built from a list of measured and predicted phases of these elements, in the same method. Most of those were relaxed by a learned potential and then loosely by DFT, which in a few left the potential's cell as it was.", "In our tests the cohesive energies of 22 transition metals missed by 0.4 eV per atom on average, and a compound carries its elements' errors in proportion.", "A label such as F1 counts that element's sites, in the structure's order.", "The formation energy is relative to hcp Ru, O₂ molecules and F₂ molecules.", "Without a U, the gap in r²SCAN+rVV10 of a compound with moments on an open d shell can be several times too narrow.", "The calculation leaves out spin–orbit coupling, which is strong on Ru, and can change or remove the moments, and with them the order and any gap.", "r²SCAN+rVV10 can choose the wrong magnetic order, or give one to a crystal that really has none."], "caution": "Some of these results are doubtful; see the notes after them.", "values": {"formation_energy_eV_per_atom": -1.633, "energy_above_hull_meV_per_atom": 51, "cohesive_energy_eV_per_atom": 4.46, "band_gap_eV": 0.63, "gap_is_direct": false, "least_direct_gap_eV": 0.77, "density_g_per_cm3": 5.73, "volume_Å3_per_atom": 11.23, "magnetic_order": "antiferromagnetic", "kind_of_order_is_decided_in_this_method": true, "net_moment_μB_per_formula_unit": 0.0, "dimensions_of_bonding": 2, "is_polar": true, "nearest_neighbours_Å": {"Ru–F": 1.83, "Ru–O": 1.93}, "neighbours": {"Ru": "3 F (1 at 1.83, 1 at 2.01 and 1 at 2.03 Å) and 3 O (1 at 1.93 and 2 at 1.99 Å) [RuF₃O₃ octahedron, uneven bonds, angles 80 to 100°]", "O": "3 Ru (1 at 1.93 and 2 at 1.99 Å)", "F1": "1 Ru at 1.83 Å", "F2": "2 Ru at 2.01 and 2.03 Å (123° apart)"}, "shortest_distances_of_other_pairs_Å": {"Ru–Ru": 3.4}, "lowest_mixture_of_other_formulas": [{"formula": "Ru2O2F3", "space_group": "C2/c", "share_of_atoms": 0.583, "formation_energy_eV_per_atom": -1.651, "structure_is_by_analogy": true}, {"formula": "RuOF3", "space_group": "P2_12_12_1", "share_of_atoms": 0.417, "formation_energy_eV_per_atom": -1.731, "structure_is_by_analogy": true}], "energy_above_that_mixture_meV_per_atom": 51}, "structure": {"cell": {"a": 4.938, "b": 7.388, "c": 4.926}, "sites": [["Ru", "4a", 0.0093, 0.1585, 0], ["O", "4a", 0.1549, 0.0672, 0.3519], ["F", "4a", 0.1409, 0.3797, 0.1014], ["F", "4a", 0.157, 0.7457, 0.1562]], "relaxed_in": "r²SCAN+rVV10", "before_relaxation": {"source": "a calculated one from the Open Quantum Materials Database", "space_group": "Pca2_1", "cell": {"a": 4.903, "b": 7.128, "c": 4.906}, "sites": [["Ru", "4a", 0.0114, 0.1627, 0], ["O", "4a", 0.1508, 0.071, 0.3521], ["F", "4a", 0.1429, 0.398, 0.1008], ["F", "4a", 0.1528, 0.7389, 0.1522]]}}, "notes_on_the_results": {"notes": ["In a separate calculation of its elastic constants at 0 K, a strain lowered the structure's energy, so it came out mechanically unstable. These values are for it undistorted.", "Through its 3 O and 3 F, Ru shares corners with 8 Ru (Ru–O/F–Ru 117 to 123°).", "The strongest bonds, judged by their lengths, form layers, and the shortest contact between those is F–F at 2.72 Å.", "Another structure of this formula, one from OQMD in space group Immm, lies 20 meV per atom below the crystal. That structure has a formation energy of −1.653 eV per atom and 11.9 Å³ per atom, and is listed with 4 atoms in its primitive cell. On its own mesh of k-points, that structure's gap is 0.8 eV in r²SCAN+rVV10 (a full calculation may find another magnetic order, and a gap that differs by about 1 eV).", "The band gap is indirect, from the zone-boundary point k = (0.5, 0, 0) to Γ. The least direct gap lies at the zone-boundary point k = (0.5, 0, 0). Here k is in the reciprocal axes of the conventional cell."]}, "run_times": {"relaxation_and_ground_state": ["The learned potential PET-MAD, first guess at the structure, which DFT may not use (16 atoms): 19 s on 4 vCPUs (AMD EPYC).", "r²SCAN+rVV10 single point, 5 runs (16 atoms): from 12 s (100 k-points, light settings) to 23 s (96 k-points, spin-polarised, light settings) on 4 vCPUs (AMD EPYC), summing to 96 s.", "r²SCAN+rVV10 single point, 19 runs (spin-polarised): from 9 s (16 atoms, 100 k-points, light settings) to 48 s (32 atoms, 75 k-points, light settings) on 16 vCPUs, summing to 5.2 min.", "r²SCAN+rVV10 relaxation, 8 runs: from 14 s (16 atoms, 100 k-points, 9 steps) to 46 s (32 atoms, 54 k-points, spin-polarised, 8 steps) on 16 vCPUs (AMD EPYC), summing to 3.5 min.", "r²SCAN+rVV10 single point with band energies, 2 runs (16 atoms, 216 k-points, spin-polarised): 27 s (bands at 30 k-points) and 41 s (bands at 209 k-points) on 16 vCPUs.", "Together these used 2.8 vCPU-hours."]}}